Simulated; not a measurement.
{"material": "C2/m Al₂O₃(100) on Fm-3m Au(100)", "what": "A dielectric film's permittivity, and the inverse capacitance of its ideal interface, calculated in r²SCAN+rVV10", "check_against_measurements": "The interface capacitance from this method failed its check against measurements, so it is only an ideal, abrupt interface's and shouldn't be taken for a real device's. On six measured capacitors it did worse than guessing, being about 60 m²/F too low for two of amorphous Al₂O₃, for which sapphire stood in, and from 7 too low to 9 too high for the others. The permittivities were far better than guessing, but also missed the bars that were set beforehand: the static one through a few crystals with soft modes, and the electronic one narrowly.", "cell": {"method": "Both lattices are from r²SCAN+rVV10 in VASP, and the electrode is strained to fit the film. This is the pair's smallest fit, whose faces needn't be those that would grow. The learned potential PET-MAD, with D3's dispersion, relaxed 32 placings and chose the endings and how the two lie. r²SCAN+rVV10 in our DFT code then relaxed the stack to 0.01 eV/Å, within any symmetry that it nearly had, and with the electrode's last 3 Å held where that potential left it. The DFT runs have no spin. It wasn't searched for unstable modes, and nothing tests whether the two would react.", "film": {"bulk_lattice_lengths_A": [11.754, 2.903, 5.61], "atoms": 40, "thickness_between_outer_atoms_A": 21.0, "plane_at_the_interface_before_relaxing": "1 Al and 2 O"}, "electrode": {"bulk_lattice_lengths_A": [4.112, 4.112, 4.112], "atoms": 10, "thickness_between_outer_atoms_A": 8.4, "plane_at_the_interface_before_relaxing": "2 Au", "strain_in_the_plane": "−0.1% and −3.5%"}, "shortest_distance_across": "2.83 Å, from the electrode's Au to the film's O"}, "definitions": "The permittivity is along the film's normal. For a film of thickness t, 1/C per area is t/(ε ε₀) plus this one interface's inverse capacitance, and a capacitor's other interface adds its own. t counts from where the film would begin if all its atoms had the density of its middle, and each Å by which that plane is moved into the film adds 11.29/ε m²/F. A negative value only means that the film acts thinner than t. The added oxide thickness is the same quantity in Å of SiO₂. The electrode's imperfect screening is included. A small part of that, the Fermi level's rise within its bands, was worked out from its levels outside the program. Here t counts from 1.91 Å above the electrode's highest atom. Our DFT code's own output counts t from the input's dielectric_boundary, midway between the two sides, and lacks that small part, so it prints another value.", "with_relaxed_ions": {"method": "r²SCAN+rVV10, on 9×5 k-points with 0.15 eV of Gaussian smearing. A charged sheet over the film draws in 3×10¹² electrons per cm², and the values come from a straight line through the potential's change in the film. The ions relax in its field, at 0 K, with the film free along its normal and in shear but clamped in its plane. Constant forces cancel those that the first relaxation left.", "program": "Our DFT code (PAW, 500 eV)", "known_error": "The permittivity was a median of 4% from measurements at room temperature, on 39 crystals, but four of the five measured above 30 came out 18 to 110% too high. The inverse capacitance failed its check, and in trials on about 40 stacks a thicker film, a tighter relaxation or an electrode's finer k-mesh moved it by up to 0.8 m²/F, but for one that then fell into another structure.", "errors_from_the_lines_bend_and_any_leak_alone": {"permittivity": 0.03, "inverse_capacitance_m2_per_F": 0.05}, "static_permittivity": 8.12, "inverse_interface_capacitance_m2_per_F": 2.3, "added_oxide_thickness_A": 0.8}, "with_frozen_ions": {"method": "r²SCAN+rVV10, on 9×5 k-points with 0.15 eV of Gaussian smearing. A charged sheet over the film draws in 3×10¹² electrons per cm², and the values come from a straight line through the potential's change in the film. The ions are frozen.", "program": "Our DFT code (PAW, 500 eV)", "known_error": "The permittivity was 5% too high on average, against 36 measured crystals. This inverse capacitance wasn't compared with measurements. A k-mesh twice as fine moved it by up to 0.3 m²/F on ten electrodes. VASP repeated it within 0.5 on five of the six stacks that had a value in both codes.", "errors_from_the_lines_bend_and_any_leak_alone": {"permittivity": 0.02, "inverse_capacitance_m2_per_F": 0.3}, "electronic_permittivity": 3.02, "inverse_interface_capacitance_m2_per_F": 3.0, "added_oxide_thickness_A": 1.1}, "bulk_crystal": {"method": "The dielectric response of the film's bulk crystal in r²SCAN+rVV10, along the film's normal, at 0 K and in a fixed cell", "program": "our DFT code", "known_error": "Against measurements, the electronic value was 5% too high on average (41 crystals). The static one was a median of 5% off (43), but up to 60% too high where a mode is soft, and over three times too high in rutile.", "pressure_at_this_lattice_GPa": 0.7, "static_permittivity": 8.03, "electronic_permittivity": 3.01}, "structure": {"about": "As relaxed above. The first 40 atoms are the film's.", "cell_in_the_plane_A": [[2.903, 0.0], [0.0, 5.61]], "symbols": "O O Al Al O O Al Al O O O O Al Al O O Al Al O O O O Al Al O O Al Al O O O O Al Al O O Al Al O O Au Au Au Au Au Au Au Au Au Au", "positions_A": "1.45 1.18 38.24; 1.45 4.35 38.21; 0.00 5.57 37.98; 1.45 2.76 37.40; 0.00 2.74 36.39; 0.00 5.60 36.17; 1.45 5.56 35.20; 0.00 2.83 34.51; 1.45 4.00 34.42; 1.45 1.50 34.31; 0.00 2.67 32.55; 2.90 0.14 32.44; 1.45 1.33 32.38; 0.00 4.20 31.62; 1.45 4.15 30.64; 1.45 1.44 30.52; 0.00 1.39 29.54; 1.45 4.27 28.77; 0.00 5.45 28.73; 2.90 2.92 28.60; 1.45 4.10 26.84; 1.45 1.57 26.71; 0.00 2.75 26.67; 1.45 5.62 25.90; 0.00 5.58 24.92; 0.00 2.87 24.81; 1.45 2.82 23.82; 0.00 0.08 23.06; 1.45 1.27 23.01; 1.45 4.35 22.89; 0.00 5.52 21.13; 0.00 3.01 21.02; 1.45 4.18 20.94; 0.00 1.45 20.23; 1.45 1.42 19.26; 1.45 4.27 19.07; 0.00 4.26 18.06; 1.45 1.44 17.43; 0.00 2.67 17.25; 0.00 0.22 17.23; 0.00 0.01 6.00; 1.45 4.22 8.11; 0.00 0.01 10.22; 1.45 4.22 12.33; 0.00 5.62 14.40; 0.00 2.82 6.00; 1.45 1.41 8.11; 0.00 2.81 10.22; 1.45 1.41 12.32; 0.00 2.81 14.40"}, "run_times": ["structure search with the learned potential PET-MAD and D3 (50 atoms): 169 s on 16 vCPUs (AMD EPYC).", "r²SCAN+rVV10 relaxation of the stack in our DFT code (50 atoms): 178 s on 16 vCPUs (AMD EPYC).", "r²SCAN+rVV10 gating of the stack with frozen ions in our DFT code (50 atoms): 150 s on 16 vCPUs (AMD EPYC).", "r²SCAN+rVV10 gating of the stack with relaxed ions in our DFT code (50 atoms): 650 s on 16 vCPUs (AMD EPYC).", "r²SCAN+rVV10 dielectric response of the bulk crystal in our DFT code (10 atoms): 61 s on 16 vCPUs (AMD EPYC)."]}